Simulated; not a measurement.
{"series": "CCHCHCHCCHO*, on the clean faces of conductors", "what_changes": "the face", "about": "These values are gathered from the members' own records, and the series may have further members that aren't given here. A pair of members is compared in the methods that have both. The methods disagree on it if two put it in opposite orders, each by more than any stated margin, and it's otherwise too close to tell if one is within that margin. Signs are counted likewise. A percentage is null where the mean size is within the margin. Agreement between methods doesn't show that they're right.", "quantities": [{"quantity": "the energy of 6 CH4(g) + H2O(g) → CCHCHCHCCHO* + 11 H2(g), in eV", "methods_and_checks": ["Plane-wave PAW DFT. rev-vdW-DF2 made the structures and vibrations, from starts that learned potentials proposed, and r²SCAN+rVV10, optB88-vdW and RPBE are single points on those structures. optB88-vdW is close kin to rev-vdW-DF2, so their agreement shows little, and RPBE has no dispersion, so it binds large fragments too weakly. A star marks what is adsorbed. Each fragment is alone in its cell on a clean face, where a film that grows is crowded and rough. Energies are electronic, with no zero-point energy unless they say so. Against 9 binding energies of H, O and small molecules on Ru, Rh and Ir, derived from measurements, the mean absolute error was 0.33 eV (29% of the mean size) in rev-vdW-DF2, 0.49 (43%) in r²SCAN+rVV10, 0.33 (29%) in optB88-vdW and 0.29 (25%) in RPBE. In rev-vdW-DF2, all of them were too strong. RPBE's error is mostly that of NH₃ and two alkanes, which it binds too weakly or not at all. In rev-vdW-DF2, 7 differences between them of over 0.2 eV (0.61 on average) were 25% off, and 100% had the right sign. So rev-vdW-DF2 missed our pass mark (0.2 eV and 25%, with differences under 50% off and 85% right in sign). Trends between faces are barely tested. No measured case had a halogen, a precursor or a large ligand, or was on Mo or a compound."], "members": [{"member": "Ir(211)", "rev-vdW-DF2": 5.57, "r²SCAN+rVV10": 6.16, "optB88-vdW": 5.73, "RPBE": 8.05}, {"member": "Mo(111)", "rev-vdW-DF2": 4.56, "r²SCAN+rVV10": 5.2, "optB88-vdW": 4.65, "RPBE": 7.02}], "agreement": {"margin": 0.05, "all methods but RPBE": {"on_each_member's_sign": {"agree": 2, "disagree": 0}, "on_each_pair's_order": {"agree": 1, "disagree": 0}}, "all methods": {"on_each_member's_sign": {"agree": 2, "disagree": 0}, "on_each_pair's_order": {"agree": 1, "disagree": 0}}, "r²SCAN+rVV10 against rev-vdW-DF2": {"on_each_member's_sign": {"agree": 2, "disagree": 0}, "on_each_pair's_order": {"agree": 1, "disagree": 0}, "mean_difference": 0.615, "mean_absolute_difference_as_percent_of_the_mean_size": 12.1, "mean_absolute_difference_in_changes_between_members_as_percent_of_their_mean_size": 5.0}, "optB88-vdW against rev-vdW-DF2": {"on_each_member's_sign": {"agree": 2, "disagree": 0}, "on_each_pair's_order": {"agree": 1, "disagree": 0}, "mean_difference": 0.125, "mean_absolute_difference_as_percent_of_the_mean_size": 2.5, "mean_absolute_difference_in_changes_between_members_as_percent_of_their_mean_size": 6.9}, "RPBE against rev-vdW-DF2": {"on_each_member's_sign": {"agree": 2, "disagree": 0}, "on_each_pair's_order": {"agree": 1, "disagree": 0}, "mean_difference": 2.47, "mean_absolute_difference_as_percent_of_the_mean_size": 48.8, "mean_absolute_difference_in_changes_between_members_as_percent_of_their_mean_size": 2.0}}}]}